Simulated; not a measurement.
{"material": "Ti(0001) on MoSi-ended Mo₃Si(001) (A15 structure)", "family": "metal films on ceramics with which they would react", "design": {"metal": "Ti(0001)", "substrate": "Mo3Si(001):MoSi"}, "interface": "Ti(0001) on MoSi-ended Mo₃Si(001) (A15 structure)", "metal_structure": "hcp", "model": "A clean film on a clean face, at 0 K. It is strained to a common cell with at least six of its atoms to a layer, and never to a smaller one or a multiple of that, even where the two lattices match, so it usually meets the face at many different sites. The work of adhesion is the work to part them, or twice the metal's surface energy if that is less. The contact angle follows from it by the Young–Dupré equation.", "method": "r²SCAN+rVV10 with PAW at 450 eV, in the DFT code. The learned potential PET-MAD searched for the face's reconstruction and the film's placing, and DFT relaxed the lowest that it found, with the ceramic's lower half held and the film's outer layers rigid. There is no dipole correction. Each material's crystal and surface energy, and an insulator's band edges, were calculated once beforehand, and aren't among this design's timed runs.", "check_against_measurements": {"summary": "This method failed its check. On 45 pairs that would react, changes in the work of adhesion were 1.3 J/m² from those of liquid drops, mostly read at second hand, where 0.45 was allowed and predicting none gives 0.94. Under half of the large changes had the right sign. The drops' works were divided by 0.78, for temperature. A real drop lies on the products of its reaction, while this film lies on the unreacted crystal. The angle was not scored, and the height and any barrier are unchecked.", "properties": {}}, "warnings": ["This face's ending names its highest atoms, or an ionic crystal's highest cation, which needn't make up its whole outer plane."], "work_of_adhesion_J_per_m2": 4.71, "work_to_part_J_per_m2": 4.71, "work_to_part_before_sides_relax_J_per_m2": 5.21, "work_to_part_by_PET_MAD_J_per_m2": 4.37, "given_back_as_sides_relax_J_per_m2": {"film": 0.25, "ceramic": 0.25}, "contact_angle_degrees": 16, "metal_surface_energy_J_per_m2": 2.4, "ceramic_surface_energy_mean_of_both_faces_J_per_m2": 3.13, "first_layer_above_highest_ceramic_atom_angstrom": 2.09, "first_layer_to_nearest_ceramic_atom": {"Ti–Mo": {"least_angstrom": 2.66, "mean_angstrom": 2.85, "film_atoms": 10, "film_atoms_near_the_least": 9, "near_means_within_angstrom": 0.35}, "Ti–Si": {"least_angstrom": 2.43, "mean_angstrom": 3.1, "film_atoms": 10, "film_atoms_near_the_least": 3, "near_means_within_angstrom": 0.35}}, "in_the_top_angstrom_of_a_cell_of_the_bare_face": "1 Si and 2 Mo", "area_angstrom2": 71.3, "film_principal_strains": [-0.0012, -0.0389], "angle_as_laid_between_film_shortest_in_plane_bond_and_face_shortest_repeat_degrees": 0.0, "k_mesh": [5, 2, 1], "crystals": ["Mo₃Si is indexed in Pm-3n, with a = 4.874 Å, as DFT relaxed it. It started from the Crystallography Open Database's entry 1539541, which PET-MAD relaxed first."], "structure_relaxed_by_PET_MAD": {"cell_angstrom": [[4.874, 0.0, 0.0], [0.0, 14.622, 0.0], [0.0, 0.0, 28.721]], "elements": ["Mo", "Mo", "Mo", "Mo", "Mo", "Mo", "Si", "Si", "Si", "Mo", "Mo", "Mo", "Mo", "Mo", "Mo", "Mo", "Mo", "Mo", "Si", "Si", "Si", "Mo", "Mo", "Mo", "Mo", "Mo", "Mo", "Mo", "Mo", "Mo", "Si", "Si", "Si", "Mo", "Mo", "Mo", "Mo", "Mo", "Mo", "Mo", "Mo", "Mo", "Si", "Si", "Si", "Mo", "Mo", "Mo", "Ti", "Ti", "Ti", "Ti", "Ti", "Ti", "Ti", "Ti", "Ti", "Ti", "Ti", "Ti", "Ti", "Ti", "Ti", "Ti", "Ti", "Ti", "Ti", "Ti", "Ti", "Ti", "Ti", "Ti", "Ti", "Ti", "Ti", "Ti", "Ti", "Ti", "Ti", "Ti", "Ti", "Ti", "Ti", "Ti", "Ti", "Ti", "Ti", "Ti"], "positions_angstrom": [[1.221, -0.036, 13.772], [1.222, 4.874, 13.946], [1.22, 9.781, 13.77], [3.653, 14.59, 13.773], [3.658, 4.873, 13.955], [3.652, 9.777, 13.771], [2.44, 12.184, 13.595], [2.433, 2.377, 13.967], [2.433, 7.372, 13.966], [4.875, 12.186, 12.83], [4.873, 2.431, 12.784], [4.872, 7.316, 12.783], [2.437, 10.963, 11.363], [2.437, 1.221, 11.484], [2.437, 6.087, 11.487], [2.436, 13.404, 11.363], [2.436, 3.658, 11.489], [2.436, 8.525, 11.484], [4.874, -0.004, 11.417], [4.874, 4.874, 11.484], [4.874, 9.752, 11.417], [0.001, 12.185, 10.315], [0.001, 2.447, 10.312], [0.001, 7.298, 10.312], [1.218, 0.0, 9.016], [1.218, 4.874, 9.016], [1.218, 9.748, 9.016], [3.656, 0.0, 9.016], [3.656, 4.874, 9.016], [3.656, 9.748, 9.016], [2.437, 12.185, 9.016], [2.437, 2.437, 9.016], [2.437, 7.311, 9.016], [4.874, 12.185, 7.788], [4.874, 2.437, 7.788], [4.874, 7.311, 7.788], [2.437, 10.961, 6.641], [2.437, 1.213, 6.641], [2.437, 6.087, 6.641], [2.437, 13.409, 6.641], [2.437, 3.661, 6.641], [2.437, 8.535, 6.641], [4.874, 14.622, 6.46], [4.874, 4.874, 6.46], [4.874, 9.748, 6.46], [0.002, 12.185, 5.5], [0.002, 2.436, 5.5], [0.002, 7.31, 5.5], [2.436, 15.267, 16.192], [4.844, 13.75, 16.149], [2.458, 18.153, 16.303], [4.875, 16.783, 15.454], [2.455, 20.839, 16.304], [4.823, 19.5, 16.46], [2.436, 23.729, 16.193], [4.874, 22.222, 15.455], [2.42, 26.815, 16.066], [4.842, 25.252, 16.141], [3.293, 16.576, 18.478], [5.626, 15.132, 18.46], [3.114, 19.495, 18.674], [5.65, 17.931, 18.495], [3.289, 22.413, 18.479], [5.651, 21.059, 18.499], [3.169, 25.367, 18.479], [5.62, 23.859, 18.454], [3.168, 13.625, 18.48], [5.619, 26.804, 18.44], [2.478, 15.112, 20.907], [4.915, 13.649, 20.907], [2.478, 18.036, 20.907], [4.915, 16.574, 20.907], [2.478, 20.961, 20.907], [4.915, 19.498, 20.907], [2.478, 23.885, 20.907], [4.915, 22.423, 20.907], [2.478, 26.81, 20.907], [4.915, 25.347, 20.907], [3.291, 16.574, 23.22], [5.728, 15.112, 23.22], [3.291, 19.498, 23.22], [5.728, 18.036, 23.22], [3.291, 22.423, 23.22], [5.728, 20.961, 23.22], [3.291, 25.347, 23.22], [5.728, 23.885, 23.22], [3.291, 13.649, 23.22], [5.728, 26.81, 23.22]]}, "structure_relaxed_by_DFT": {"cell_angstrom": [[4.874, 0.0, 0.0], [0.0, 14.622, 0.0], [0.0, 0.0, 28.721]], "elements": ["Mo", "Mo", "Mo", "Mo", "Mo", "Mo", "Si", "Si", "Si", "Mo", "Mo", "Mo", "Mo", "Mo", "Mo", "Mo", "Mo", "Mo", "Si", "Si", "Si", "Mo", "Mo", "Mo", "Mo", "Mo", "Mo", "Mo", "Mo", "Mo", "Si", "Si", "Si", "Mo", "Mo", "Mo", "Mo", "Mo", "Mo", "Mo", "Mo", "Mo", "Si", "Si", "Si", "Mo", "Mo", "Mo", "Ti", "Ti", "Ti", "Ti", "Ti", "Ti", "Ti", "Ti", "Ti", "Ti", "Ti", "Ti", "Ti", "Ti", "Ti", "Ti", "Ti", "Ti", "Ti", "Ti", "Ti", "Ti", "Ti", "Ti", "Ti", "Ti", "Ti", "Ti", "Ti", "Ti", "Ti", "Ti", "Ti", "Ti", "Ti", "Ti", "Ti", "Ti", "Ti", "Ti"], "positions_angstrom": [[1.224, -0.014, 13.764], [1.235, 4.874, 13.932], [1.224, 9.765, 13.767], [3.669, 14.595, 13.766], [3.679, 4.874, 13.945], [3.668, 9.779, 13.771], [2.422, 12.188, 13.556], [2.454, 2.39, 13.936], [2.454, 7.359, 13.936], [4.865, 12.186, 12.895], [4.883, 2.44, 12.751], [4.882, 7.31, 12.752], [2.434, 10.956, 11.346], [2.442, 1.23, 11.463], [2.444, 6.096, 11.476], [2.435, 13.414, 11.345], [2.444, 3.653, 11.474], [2.443, 8.519, 11.463], [4.875, -0.007, 11.408], [4.88, 4.875, 11.475], [4.875, 9.756, 11.41], [-0.001, 12.186, 10.339], [0.003, 2.449, 10.304], [0.003, 7.3, 10.304], [1.218, 0.0, 9.016], [1.218, 4.874, 9.016], [1.218, 9.748, 9.016], [3.656, 0.0, 9.016], [3.656, 4.874, 9.016], [3.656, 9.748, 9.016], [2.437, 12.185, 9.016], [2.437, 2.437, 9.016], [2.437, 7.311, 9.016], [4.874, 12.185, 7.788], [4.874, 2.437, 7.788], [4.874, 7.311, 7.788], [2.437, 10.961, 6.641], [2.437, 1.213, 6.641], [2.437, 6.087, 6.641], [2.437, 13.409, 6.641], [2.437, 3.661, 6.641], [2.437, 8.535, 6.641], [4.874, 14.622, 6.46], [4.874, 4.874, 6.46], [4.874, 9.748, 6.46], [0.002, 12.185, 5.5], [0.002, 2.436, 5.5], [0.002, 7.31, 5.5], [2.459, 15.241, 16.168], [4.893, 13.761, 16.131], [2.48, 18.15, 16.281], [4.909, 16.815, 15.406], [2.48, 20.838, 16.28], [4.823, 19.495, 16.429], [2.458, 23.744, 16.172], [4.908, 22.17, 15.406], [2.49, 26.794, 15.986], [4.891, 25.218, 16.14], [3.294, 16.592, 18.416], [5.606, 15.178, 18.36], [3.08, 19.495, 18.599], [5.642, 17.896, 18.406], [3.298, 22.395, 18.415], [5.644, 21.094, 18.405], [3.15, 25.39, 18.382], [5.609, 23.812, 18.368], [3.148, 13.597, 18.378], [5.659, 26.806, 18.357], [2.456, 15.11, 20.824], [4.893, 13.648, 20.824], [2.456, 18.035, 20.824], [4.893, 16.573, 20.824], [2.456, 20.959, 20.824], [4.893, 19.497, 20.824], [2.456, 23.884, 20.824], [4.893, 22.422, 20.824], [2.456, 26.808, 20.824], [4.893, 25.346, 20.824], [3.268, 16.573, 23.137], [5.705, 15.11, 23.137], [3.268, 19.497, 23.137], [5.705, 18.035, 23.137], [3.268, 22.422, 23.137], [5.705, 20.959, 23.137], [3.268, 25.346, 23.137], [5.705, 23.884, 23.137], [3.268, 13.648, 23.137], [5.705, 26.808, 23.137]]}, "notes_on_the_results": {"warnings": ["By PET-MAD's energies of known phases, these two would react, by 0.22 eV an atom. This is their contact before any new phase has grown."]}, "run_times": ["search of a film's placings with PET-MAD (88 atoms): 72 s on 16 vCPUs (AMD EPYC).", "r²SCAN+rVV10 relaxation of a slab, 5 runs (40 to 88 atoms): 49 to 414 s each on 16 vCPUs (AMD EPYC, Intel Xeon)."]}